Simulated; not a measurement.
{"formula": "ZrGeF6", "space_group": "Cmme", "property": "band gap under pressure", "method": {"name": "r²SCAN+rVV10, from cells of slightly less and more volume with the shape and atoms relaxed, at 0 K", "program": "dft", "known_error": "In our tests of r²SCAN on nine mostly stiff crystals without moments, the gap's dE/d ln V was on average 1.0 eV from the measured one and its dE/dP 7 meV per GPa, though a soft crystal's error per GPa can be many times that."}, "notes": ["Its molecules, chains or layers are only weakly bound to one another, so the modulus, and any slope per GPa, is rough.", "The remaining notes are on the crystal's structure and ground state.", "The gap of a halide in r²SCAN+rVV10 is typically 25 to 35% too narrow, by our tests."], "caution": "Some of these results are doubtful; see the notes after them.", "values": {"gap_slope_with_pressure_meV_per_GPa": -98.5, "gap_slope_with_log_volume_eV": 3.44, "least_direct_gap_slope_with_log_volume_eV": 3.44, "hydrostatic_bulk_modulus_GPa": 34.9}, "structure": {"cell": {"a": 7.236, "b": 11.092, "c": 5.272}, "sites": [["Zr", "4a", 0.25, 0, 0], ["Ge", "4g", 0, 0.25, 0.4365], ["F", "8m", 0, 0.0664, 0.8252], ["F", "16o", 0.1766, 0.1358, 0.2495]], "relaxed_in": "r²SCAN+rVV10", "starting_structure": "a guess, made by putting other elements into another crystal's structure, and relaxing or resizing it with learned potentials"}, "ground_state": {"method": "r²SCAN+rVV10", "program": "dft", "energy_above_hull_meV_per_atom": 43, "band_gap_eV": 4.85, "magnetic_order": "none"}, "notes_on_the_results": {"notes": ["With 2% less and more volume (steps of 0.02 in ln V), and the shape and atoms relaxed, the pressure changes by +0.76 and −0.63 GPa, which is a bulk modulus of 34.9 GPa. Each 1% of volume changes a by 0.06%, b by −0.17% and c by 1.11%.", "The r²SCAN+rVV10 gap changes by −72 meV when squeezed and by +65 meV when stretched, so dE/d ln V is 3.44 eV and dE/dP is −98.5 meV per GPa.", "The gap stays direct, so the least direct gap has nearly the same slope.", "A small strain leads to a lower energy, so the structure may be unstable, and these results are for it with its symmetry kept.", "The remaining notes are on the crystal's structure and ground state.", "Another structure of this formula, one built by analogy with a form of ZrSnF₆, in space group P2/c, lies 25 meV per atom below the crystal."]}, "run_times": {"this_property": ["r²SCAN+rVV10 relaxation in a fixed cell, 8 runs (16 atoms, 192 k-points): from 7 s (1 step) to 18 s (2 steps) on 16 vCPUs, summing to 95 s.", "r²SCAN+rVV10 single point with band energies, 3 runs (16 atoms, 48 k-points, bands at 46 k-points): 7 to 11 s each on 16 vCPUs, summing to 25 s.", "Together these used 32 vCPU-minutes."]}}